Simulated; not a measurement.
{"formula": "CsAg3Cl6", "space_group": "P1", "property": "relaxed structure and formation energy", "method": {"name": "r²SCAN+rVV10", "program": "dft"}, "notes": ["The hull is built from a list of measured and predicted phases of these elements, in the same method. Most of those were relaxed by a learned potential and then loosely by DFT, which in a few left the potential's cell as it was.", "In our tests the cohesive energies of 22 transition metals missed by 0.4 eV per atom on average, and a compound carries its elements' errors in proportion.", "A label such as Ag1 counts that element's sites, in the structure's order.", "The formation energy is relative to bcc Cs, fcc Ag and Cl₂ molecules.", "Our list of phases has no other structure of this formula, so none was compared."], "caution": "Some of these results are doubtful; see the notes after them.", "structure": {"cell": {"a": 6.853, "b": 6.916, "c": 7.224, "alpha": 93.88, "beta": 115.96, "gamma": 118.35}, "sites": [["Cs", "1a", 0, 0, 0], ["Ag", "1a", 0.0894, 0.5634, 0.6301], ["Ag", "1a", 0.465, 0.239, 0.7121], ["Ag", "1a", 0.5011, 0.7432, 0.2474], ["Cl", "1a", 0.0243, 0.1559, 0.4991], ["Cl", "1a", 0.3416, 0.8617, 0.4669], ["Cl", "1a", 0.4647, 0.9663, -0.0009], ["Cl", "1a", 0.5334, 0.5171, 1.0004], ["Cl", "1a", 0.6271, 0.539, 0.4836], ["Cl", "1a", 0.9383, 0.4351, 0.9161]], "relaxed_in": "r²SCAN+rVV10", "before_relaxation": {"source": "a calculated one from the Alexandria database", "space_group": "P1", "cell": {"a": 7.019, "b": 7.114, "c": 7.393, "alpha": 96.16, "beta": 112.31, "gamma": 117.45}, "sites": [["Cs", "1a", 0, 0, 0], ["Ag", "1a", 0.1233, 0.5847, 0.652], ["Ag", "1a", 0.4714, 0.2494, 0.6909], ["Ag", "1a", 0.5246, 0.7469, 0.2575], ["Cl", "1a", 0.0686, 0.1922, 0.4967], ["Cl", "1a", 0.3463, 0.8522, 0.472], ["Cl", "1a", 0.4609, 0.947, 0.0149], ["Cl", "1a", 0.5402, 0.512, 0.9967], ["Cl", "1a", 0.6834, 0.5819, 0.4926], ["Cl", "1a", 0.9105, 0.4079, 0.8697]]}}, "values": {"formation_energy_eV_per_atom": -0.967, "energy_above_hull_meV_per_atom": 59, "cohesive_energy_eV_per_atom": 2.78, "band_gap_eV": 0.0, "states_at_fermi_level_per_eV_per_atom": 0.09, "unenhanced_sommerfeld_coefficient_mJ_per_K2_per_mol_of_atoms": 0.21, "density_g_per_cm3": 4.38, "volume_Å3_per_atom": 25.4, "magnetic_order": "none", "dimensions_of_bonding": 3, "is_polar": true, "nearest_neighbours_Å": {"Ag–Cl": 2.42, "Cs–Cl": 3.29}, "neighbours": {"Cs": "12 Cl at 3.29 to 4.04 Å", "Ag1": "6 Cl (5 at 2.67 to 2.78 and 1 at 3.23 Å)", "Ag2 and Ag3": "6 Cl at 2.42 to 2.93 Å [AgCl₆ octahedron, uneven bonds, angles 76 to 109°]", "Cl1": "3 Ag (1 at 2.45, 1 at 2.67 and 1 at 2.86 Å) and 2 Cs at 3.60 and 3.89 Å", "Cl2": "3 Ag (1 at 2.56, 1 at 2.58 and 1 at 2.71 Å) and 2 Cs at 3.66 and 4.04 Å", "Cl3 and Cl5": "3 Ag (1 at 2.42 to 2.45 and 2 at 2.77 to 2.90 Å) and 2 Cs at 3.30 to 3.80 Å", "Cl4": "3 Ag (1 at 2.44, 1 at 2.45 and 1 at 3.23 Å, the nearest two 168° apart) and 2 Cs at 3.35 and 3.71 Å", "Cl6": "3 Ag (1 at 2.43, 1 at 2.72 and 1 at 2.93 Å) and 2 Cs at 3.29 and 3.70 Å"}, "shortest_distances_of_other_pairs_Å": {"Ag–Ag": 3.78}, "lowest_mixture_of_other_formulas": [{"formula": "CsAgCl3", "space_group": "I4/mmm", "share_of_atoms": 0.5, "formation_energy_eV_per_atom": -1.413, "structure_is_from": "the Materials Project"}, {"formula": "Ag3Cl5", "space_group": "C2/m", "share_of_atoms": 0.267, "formation_energy_eV_per_atom": -0.621, "structure_is_by_analogy": true}, {"formula": "Ag3Cl4", "space_group": "P-1", "share_of_atoms": 0.233, "formation_energy_eV_per_atom": -0.66, "structure_is_by_analogy": true}], "energy_above_that_mixture_meV_per_atom": 59}, "notes_on_the_results": {"notes": ["DFT reaches this structure both by itself and after a learned potential has taken the relaxation's first steps. No distortion of lower symmetry was looked for, except any that an order of spins or orbitals brings, so the crystal may be unstable against one.", "The states at the Fermi level are averaged over about 0.1 eV. Its bands overlap so little that this average may be what gives it most of them, so they and the Sommerfeld coefficient are only rough.", "Through its 6 Cl, Ag1 shares a face with 1 Ag, edges with 3 Ag, and corners with 3 Ag (Ag–Cl–Ag 118 to 123°). Through its 6 Cl, Ag2 shares edges with 3 Ag, and corners with 6 Ag (Ag–Cl–Ag 136 to 175°). Through its 6 Cl, Ag3 shares a face with 1 Ag, and corners with 9 Ag (Ag–Cl–Ag 118 to 175°). That count leaves out Cs.", "No lower state came from starting with parallel or opposed spins.", "It has no gap, as the valence and conduction bands overlap, by at least 0.10 eV.", "Its bands, in r²SCAN+rVV10, touch or overlap only slightly, and that functional can close a real gap."], "on_the_method": {"known_error": "On compounds with a large volume per atom in our tests, it missed measured formation enthalpies by 0.06 eV per atom and volumes by 1.7% on average. Its competing phases and elements may have used any of our builds. Put on one zero, their energies agreed within 0.13 meV per atom in nine of ten, but about one magnetic run in fifty ended in another state."}}, "run_times": {"relaxation_and_ground_state": ["The learned potential PET-MAD, first guess at the structure, which DFT may not use (10 atoms): 14 s on 4 vCPUs (Intel Xeon).", "r²SCAN+rVV10 single point, 10 runs: from 11 s (10 atoms, 36 k-points, spin-polarised) to 45 s (10 atoms, 392 k-points) on 16 vCPUs (Intel Xeon), summing to 3.6 min.", "r²SCAN+rVV10 single point, 3 runs (10 atoms, 80 k-points, light settings): 18 s each on 4 vCPUs (Intel Xeon), summing to 54 s.", "r²SCAN+rVV10 relaxation, 4 runs (10 atoms): from 10 s (4×4×4 k-mesh, 2 steps) to 41 s (180 k-points, 6 steps) on 16 vCPUs (Intel Xeon), summing to 86 s.", "r²SCAN+rVV10 single point with band energies, 2 runs (10 atoms, 210 k-points): 32 s (bands at 22 k-points) and 53 s (bands at 484 k-points) on 16 vCPUs (Intel Xeon).", "Together these used 1.8 vCPU-hours."]}}